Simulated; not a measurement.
{"formula": "TiNi", "space_group": "Pnma", "property": "plasma frequency and Fermi velocity", "method": {"name": "r²SCAN", "program": "The DFT code and BoltzTraP2 26.3.1", "known_error": "In our tests on 28 metals, its plasma frequencies missed the measured ones by 13% in the median and were mostly too high, most of all in the magnets Fe and FeSn, at 1.7 and 2.6 times the measured."}, "notes": ["BoltzTraP2 interpolated the bands from 784 irreducible k-points. The sums over the Fermi surface are at 300 K, without spin–orbit coupling. The plasma frequency is Drude's, unscreened. All electrons are taken to have one mean free path λ, which isn't calculated. Correlations that make electrons heavier are left out."], "structure": {"cell": {"a": 5.159, "b": 4.065, "c": 5.096}, "sites": [["Ti", "4c", 0.1595, 0.25, 0.1293], ["Ni", "4c", 0.0607, 0.25, 0.6398]], "relaxed_in": "r²SCAN", "starting_structure": "a calculated one from the Open Quantum Materials Database"}, "values": {"plasma_frequency_eV": 2.12, "rms_fermi_velocity_1e5_m_per_s": 2.23, "resistivity_times_mean_free_path_1e-16_ohm_m2": 27.1, "lowest_plasma_frequency_eV": 1.78, "highest_plasma_frequency_eV": 2.36, "resistivity_times_mean_free_path_along_best_axis_1e-16_ohm_m2": 23.0, "resistivity_times_mean_free_path_along_worst_axis_1e-16_ohm_m2": 39.0}, "ground_state": {"method": "r²SCAN", "program": "dft", "energy_above_hull_meV_per_atom": 0, "magnetic_order": "none"}, "notes_on_the_results": {"notes": ["The plasma frequency is 2.36 eV along b, 2.17 along a and 1.78 along c, with a root mean square of 2.12. On their own k-mesh, these sums have 0.46 states per eV and atom at the Fermi level.", "The resistivity times λ is 23.0 × 10⁻¹⁶ Ω m² along a, 24.0 along b and 39.0 along c, with a harmonic mean of 27.1."]}, "run_times": {"this_property": ["r²SCAN single point with band energies (8 atoms, 420 k-points, bands at 128 k-points): 40 s on 4 vCPUs (Intel Xeon).", "r²SCAN single point with band energies, 4 runs (8 atoms, 420 k-points): from 8 s (bands at 300 k-points) to 13 s (bands at 784 k-points) on 16 vCPUs (Intel Xeon), summing to 45 s.", "BoltzTraP2, band interpolation and Boltzmann transport, 3 runs (8 atoms, 8 bands): from 4 s (128 irreducible k-points) to 7 s (784 irreducible k-points) on 4 vCPUs (AMD EPYC), summing to 17 s.", "Together these used 16 vCPU-minutes."]}}